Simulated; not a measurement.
{"formula": "RhAs3", "space_group": "Im-3", "property": "the elastic constants, and the bulk, shear and Young's moduli", "method": {"name": "small strains, starting from the crystal as relaxed in vdW-DF-cx", "program": "VASP 6.6.1", "run_in": "vdW-DF-cx", "as_run": ["VASP strained the relaxed crystal, in vdW-DF-cx."], "in_general": "The cell is strained slightly along each independent direction, its atoms are relaxed, and the elastic constants are read from the stresses, in the ground state's own method and magnetic order. The moduli are Hill's means for a dense polycrystal at 0 K. They say how a perfect crystal gives at first, and nothing of when it yields or breaks. Our DFT code, VASP or ABINIT gives the forces and stresses, and our own scripts fit the constants to them. Outside our DFT code they also relax the atoms, and they correct VASP's stress for its cutoff."}, "notes": ["VASP strained the relaxed crystal, in vdW-DF-cx."], "structure": {"cell": {"a": 8.476}, "sites": [["Rh", "8c", 0.25, 0.25, 0.25], ["As", "24g", 0, 0.1467, 0.3481]], "relaxed_in": "vdW-DF-cx", "starting_structure": "a measured one from the Crystallography Open Database"}, "values": {"bulk_modulus_in_GPa": 128, "shear_modulus_in_GPa": 78, "Young's_modulus_in_GPa": 194}, "notes_on_the_results": {"notes": ["Elastic constants in GPa (atoms relaxed under strains of about 2%): C₁₁ = 242, C₁₂ = 71.4, C₄₄ = 72.9.", "A polycrystal, by Hill's mean: bulk modulus 128 GPa, shear modulus 77.5 GPa, Young's modulus 194 GPa, Poisson's ratio 0.25."]}, "run_times": {"this_calculation": ["The learned potential PET-OMat, finite-difference Hessian to precondition DFT's relaxation, 2 runs (16 atoms): 9 to 11 s each on 4 vCPUs (AMD EPYC).", "VASP, vdW-DF-cx relaxation in a fixed cell for the elastic constants, 2 runs (16 atoms, 8×8×8 k-mesh, 3 steps): 26 min each on 32 vCPUs.", "Together these used 28 vCPU-hours."]}}